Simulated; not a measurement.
{"formula": "ZrGeO4", "space_group": "I4_1/a", "property": "the elastic constants, and the bulk, shear and Young's moduli, in a hybrid", "method": {"name": "small strains in a hybrid, starting from the crystal as relaxed in HSEsol", "program": "dft", "run_in": "HSEsol", "as_run": ["The DFT code strained the relaxed crystal in HSEsol. Its stresses are corrected for a coarse k-mesh by runs of r²SCAN."], "in_general": "The crystal is strained slightly along each independent direction, in the hybrid that relaxed it and its own magnetic order. Each cell's atoms are relaxed on a coarse k-mesh, and r²SCAN's change of stress on a fine one corrects for that, except in a magnetic or correlated insulator, or where a strain nearly closes r²SCAN's gap. The moduli are Hill's means at 0 K. The DFT code relaxes the crystal and each strained cell's atoms, and gives the stresses. Our own scripts combine them and fit the constants."}, "notes": ["The DFT code strained the relaxed crystal in HSEsol. Its stresses are corrected for a coarse k-mesh by runs of r²SCAN."], "values": {"bulk_modulus_in_GPa": 246, "shear_modulus_in_GPa": 105, "Young's_modulus_in_GPa": 275}, "structure": {"origin_choice": 2, "cell": {"a": 4.832, "c": 10.458}, "sites": [["Zr", "4a", 0, 0.25, 0.125], ["Ge", "4b", 0, 0.25, 0.625], ["O", "16f", 0.1722, 0.0164, 0.2927]], "relaxed_in": "HSEsol", "starting_structure": "a measured one from the Crystallography Open Database"}, "notes_on_the_results": {"notes": ["Elastic constants in GPa (atoms relaxed under strains of about 1%, x along a and y in the plane of a and b): C₁₁ = 449, C₁₂ = 192, C₁₃ = 151, C₃₃ = 355, C₄₄ = 86.8, C₆₆ = 111, C₁₆ = 26.2.", "A polycrystal, by Hill's mean: bulk modulus 246 GPa, shear modulus 105 GPa, Young's modulus 275 GPa, Poisson's ratio 0.31.", "Held at the hybrid's lattice and not its own, and with its atoms relaxed, r²SCAN gives a bulk modulus of 260 GPa and a shear modulus of 105 GPa."]}, "run_times": {"this_calculation": ["r²SCAN relaxation in a fixed cell for the elastic constants (12 atoms, 144 k-points, 4 steps): 29 s on 4 vCPUs (Intel Xeon).", "r²SCAN relaxation in a fixed cell for the elastic constants, 4 runs (12 atoms, 144 k-points): from 7 s (4 steps) to 12 s (5 steps) on 16 vCPUs, summing to 38 s.", "HSEsol relaxation in a fixed cell for the elastic constants, 4 runs (12 atoms, 32 k-points): from 74 s to 2.8 min (both of those: 5 steps) on 16 vCPUs (Intel Xeon), summing to 8.4 min.", "r²SCAN single point for the elastic constants, 8 runs (12 atoms): from 8 s (32 k-points) to 16 s (144 k-points) on 4 vCPUs (Intel Xeon), summing to 92 s.", "Together these used 2.6 vCPU-hours."]}}